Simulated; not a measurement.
{"formula": "Ba3MnUS6", "space_group": "R-3c", "property": "electric field gradients and quadrupole couplings", "method": {"name": "r²SCAN+rVV10", "program": "dft", "known_error": "In our tests on 74 crystals, none a known magnet or with a U, 83 quadrupole couplings lay typically 10% from the measured ones, but small ones can be far off, and in four salts with nearly degenerate d orbitals Fe's Mössbauer splittings were mostly 1.6 to 3 times too large."}, "notes": ["The gradients are for atoms at rest. Vzz is the tensor's principal value of largest size. A coupling is the size of eQVzz/h, for the isotope's tabulated quadrupole moment Q (Stone, IAEA, INDC(NDS)-0833, 2021).", "Spin–orbit coupling is left out, which can move the gradients at and beside U. In our tests it moved some heavy elements' by next to nothing, and Bi's in Bi₂Se₃ by over half.", "The gradients are those of the magnetic state, whose order, uneven filling of the orbitals or slight distortion can give a site a gradient or an asymmetry that the structure's symmetry forbids. Where it makes a site's atoms differ, the largest is given. An NQR line leaves out the hyperfine field of that order, which would split it.", "The remaining notes are on the crystal's structure and ground state.", "A partly filled 5f shell has several states in r²SCAN, and a calculation can end in one that is up to 0.1 eV per atom above the lowest, with another gap and another ranking of the magnetic orders.", "The ground state's moments on uranium are the spins alone, without the orbital moments that spin–orbit coupling brings. The real moments on uranium, and their order, may be quite different, or they may vanish.", "r²SCAN puts the filled 5f levels of uranium too high and the empty ones too low, so the real gap may be much wider than r²SCAN's.", "With spin–orbit coupling a gap in r²SCAN+rVV10 is usually too narrow, so it needn't be nearer the real one than the gap without.", "r²SCAN+rVV10 can choose the wrong magnetic order, or give one to a crystal that really has none."], "caution": "The crystal's structure or ground state is in some doubt; see the notes after the results.", "values": {"sites": {"Ba": {"Vzz_1e21_V_per_m2": 5.11, "asymmetry": 0.17, "isotope": "137Ba", "quadrupole_coupling_size_MHz": 29.1, "highest_NQR_line_MHz": 14.6}, "Mn": {"Vzz_1e21_V_per_m2": -1.25, "asymmetry": 0.0, "Vzz_axis": "along c", "isotope": "55Mn", "quadrupole_coupling_size_MHz": 10.0, "highest_NQR_line_MHz": 3.0}, "U": {"Vzz_1e21_V_per_m2": null}, "S": {"Vzz_1e21_V_per_m2": 1.04, "asymmetry": 0.66, "isotope": "33S", "quadrupole_coupling_size_MHz": 1.75, "highest_NQR_line_MHz": 0.933}}}, "structure": {"cell": {"a": 12.041, "c": 13.624}, "sites": [["Ba", "18e", 0.3802, 0, 0.25], ["Mn", "6b", 0, 0, 0], ["U", "6a", 0, 0, 0.25], ["S", "36f", 0.0258, 0.1805, 0.3825]], "relaxed_in": "r²SCAN+rVV10", "starting_structure": "a calculated one from the Materials Project"}, "ground_state": {"method": "r²SCAN+rVV10", "program": "dft", "energy_above_hull_meV_per_atom": 0, "magnetic_order": "antiferromagnetic", "kind_of_order_is_decided_in_this_method": false}, "notes_on_the_results": {"notes": ["In 10²¹ V/m², Vzz comes out as −40.2 (asymmetry 0.00) at U. That isn't given as a value, since the f shell may be partly filled, and this calculation can't be relied on for which of its orbitals are filled.", "By Löwdin's projections, Mn's d orbitals hold 5.36 electrons, and dxy + dx²−y² − (dxz + dyz)/2 − dz² is −0.02, with z along the axis of Vzz. These counts move charge from anions to cations, so they compare only between sites with like neighbours, and to about 0.03 electron. A positive imbalance makes Vzz more positive, but uneven p orbitals, which aren't counted, often outweigh it.", "The remaining notes are on the crystal's structure and ground state.", "The magnetic order is undecided, since the states that were compared may fill their orbitals differently.", "The ground state's band edges weren't searched for again with spin–orbit coupling, so its gap with that may be too wide."]}, "run_times": {"this_property": ["r²SCAN+rVV10 single point with electric field gradients (44 atoms, 54 k-points, spin-polarised): 1.9 min on 16 vCPUs (AMD EPYC).", "r²SCAN+rVV10 single point (44 atoms, 54 k-points, spin-polarised): 3.3 min on 16 vCPUs (AMD EPYC).", "Together these used 82 vCPU-minutes."]}}